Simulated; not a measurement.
{"formula": "C19H11Br2NO", "space_group": "P-1", "property": "spin–orbit splittings at the band edges", "method": {"name": "r²SCAN with spin–orbit coupling", "program": "dft", "known_error": "In our tests on 11 semiconductors with no atom heavier than tellurium, r²SCAN's split-off energies were typically 5% under the measured ones (in Carrier and Wei, arXiv:cond-mat/0403409), while its gaps are usually too narrow, and its spin splittings have had only one test against measurement (Sakano et al., arXiv:1205.3005)."}, "notes": ["The bands, and so the gap, were made self-consistent with spin–orbit coupling, with no atom moved.", "The crystal has an inversion, which with time reversal keeps every level twofold, so no band's spins are split.", "Coordinates of k are in the reciprocal axes of the conventional cell.", "The remaining notes are on the crystal's structure and ground state.", "In a crystal of molecules, the gap in r²SCAN+rVV10 was typically 35 to 45% narrower than by G₀W₀ in our tests."], "values": {"r²SCAN_gap_without_the_coupling_eV": 2.75, "r²SCAN_gap_with_the_coupling_eV": 2.75, "valence_top_at": "zone-boundary point k = (0.5, 0.5, 0)", "conduction_bottom_at": "zone-boundary point k = (0.5, 0, 0)", "valence_spin_splitting_meV": 0, "valence_spin_splitting_coefficient_α_eV_Å": 0, "conduction_spin_splitting_meV": 0, "conduction_spin_splitting_coefficient_α_eV_Å": 0}, "structure": {"cell": {"a": 7.155, "b": 11.103, "c": 11.31, "alpha": 61.5, "beta": 78.64, "gamma": 72.29}, "sites": [["C", "2i", 0.016, 0.2707, 0.1001], ["C", "2i", 0.0799, 0.3475, 0.9679], ["C", "2i", 0.1314, 0.23, 0.2049], ["C", "2i", 0.2194, 0.7505, 0.2931], ["C", "2i", 0.2232, 0.61, 0.3386], ["C", "2i", 0.235, 0.8044, 0.3787], ["C", "2i", 0.2482, 0.2701, 0.5214], ["C", "2i", 0.244, 0.5215, 0.4757], ["C", "2i", 0.2549, 0.3732, 0.5559], ["C", "2i", 0.2585, 0.3855, 0.9402], ["C", "2i", 0.2575, 0.716, 0.5151], ["C", "2i", 0.2624, 0.5745, 0.5624], ["C", "2i", 0.2721, 0.1334, 0.6229], ["C", "2i", 0.2795, 0.3393, 0.6899], ["C", "2i", 0.3085, 0.0969, 0.754], ["C", "2i", 0.3099, 0.2672, 0.1778], ["C", "2i", 0.3118, 0.2001, 0.7892], ["C", "2i", 0.3226, 0.479, 0.8021], ["C", "2i", 0.3723, 0.3465, 0.0458], ["H", "2i", -0.0097, 0.3797, 0.886], ["H", "2i", 0.082, 0.169, 0.3083], ["H", "2i", 0.1239, 0.7569, 0.8781], ["H", "2i", 0.2144, 0.5692, 0.2705], ["H", "2i", 0.2241, 0.2965, 0.4194], ["H", "2i", 0.2332, 0.9149, 0.3381], ["H", "2i", 0.277, 0.7543, 0.5822], ["H", "2i", 0.3335, -0.0126, 0.8289], ["H", "2i", 0.34, 0.1699, 0.8913], ["H", "2i", 0.4012, 0.2349, 0.2588], ["H", "2i", 0.5089, 0.3784, 0.0239], ["O", "2i", 0.4026, 0.5708, 0.7802], ["N", "2i", 0.2796, 0.4643, 0.6945], ["Br", "2i", 0.1947, 0.8753, 0.1065], ["Br", "2i", 0.2498, 0.9898, 0.5843]], "relaxed_in": "r²SCAN+rVV10", "starting_structure": "a measured one from the Crystallography Open Database"}, "ground_state": {"method": "r²SCAN+rVV10", "program": "dft", "energy_above_hull_meV_per_atom": 252, "magnetic_order": "none"}, "notes_on_the_results": {"notes": ["Without the coupling, neither edge is a threefold level that lies clear of the other bands, so no split-off energy is given.", "The remaining notes are on the crystal's structure and ground state.", "Its volume ends 6% smaller than in the measured structure from which it began. The calculation leaves out thermal and zero-point expansion."]}, "run_times": {"this_property": ["r²SCAN single point, 2 runs (68 atoms): 11 s (12 k-points) and 17 s (60 k-points) on 16 vCPUs (AMD EPYC).", "r²SCAN single point with band energies, 3 runs (68 atoms, 12 k-points): from 11 s (bands at 30 k-points) to 40 s (bands at 66 k-points) on 16 vCPUs, summing to 66 s.", "r²SCAN+SOC single point with band energies (68 atoms, 12 k-points, with a search for the band edges over many further k-points): 45 s on 16 vCPUs (Intel Xeon).", "Together these used 37 vCPU-minutes."]}}